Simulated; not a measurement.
{"material": "amorphous SiO₂/largely crystalline HfO₂ with an oxide layer of 50% Li and 50% Ta", "family": "dipole layers between amorphous silica and largely crystalline hafnia", "design": {"dopant": "Li", "codopant": "Ta", "share": 50}, "added_cations_1e14_per_cm2": {"Li": 3.63, "Ta": 3.63}, "method": "Learned potentials made this structure. NEP89 quenched the two films, and PET-MAD relaxed them, and then, with every mass set to 25 u, melted the middle of the stack at 5000 K, held it at 3200 K for 4.5 ps, cooled it to 1400 K in 9 ps and then to 100 K, and relaxed it. r²SCAN at 500 eV (PAW, Γ point, dipole correction) then relaxed it for up to 12 steps, towards 0.12 eV/Å. Atoms tagged 0 stayed where the potentials put them, and those tagged 2 moved as one body. The undoped stacks' and crystalline oxides' values were calculated beforehand in the DFT code, with the same PAW files. A threshold shift is the vacuum step of a blank, which is the same stack with a layer of HfO₂, less this stack's.", "check_against_measurements": "This method missed its check: for six elements, differences between mean shifts were 0.32 V off, where 0.25 was allowed and predicting no change gives 0.44. That supports a large change's direction, and not its size. The other quantities are unchecked. No measured shift was compared for Li.", "limits": "There is no silicon channel, gate metal or fixed charge, and the layer was put at the interface by hand. The potentials have no explicit long-range electrostatics. PET-MAD's energies favour large dipoles more than r²SCAN's do, so it probably exaggerates differences between layers. The slab's free faces can set its gap. The melt's height is fixed by an assumed volume for each oxide, which the added thickness mostly repeats.", "note": "This is one small glass. Its step scatters from glass to glass by 0.6 to 1.2 V, depending on the layer, so only the mean of many is a prediction. A state's shares are as the DFT code divides it among the atoms, and another division would give other shares.", "zero_of_the_shifts": "The blank only adds HfO₂ to HfO₂, which should shift nothing, yet its vacuum step lies 0.26 ± 0.05 V from that of the stack with no layer, for an unknown cause. So the zero of these shifts is unsure by about that much, and those from the blank were mostly more negative than the measured ones.", "threshold_shift_of_all_cells_V": {"mean": -0.584, "standard_error": 0.069, "cells": 128, "mean_from_the_stack_with_no_layer": -0.319}, "r2SCAN": {"vacuum_step_hafnia_less_silica_eV": -1.398, "slab_gap_eV": 3.884, "highest_filled_state_shares": {"O": 0.93, "Si": 0.05, "Hf": 0.0, "Li": 0.02, "Ta": 0.0}, "lowest_empty_state_shares": {"O": 0.35, "Si": 0.01, "Hf": 0.12, "Li": 0.0, "Ta": 0.52}, "threshold_shift_V": -0.03, "largest_force_left_eV_per_angstrom": 0.056, "dopants": {"Li": {"effective_coordination_number": 3.03, "oxygen_bond_angstrom": 1.923, "share_of_its_oxygens_on_Si": 0.55, "share_of_its_oxygens_on_Hf": 0.36}, "Ta": {"effective_coordination_number": 4.64, "oxygen_bond_angstrom": 1.922, "share_of_its_oxygens_on_Si": 0.39, "share_of_its_oxygens_on_Hf": 0.39}}, "Si_O_Si_bridges": 42, "oxygens_on_one_Si": 12, "O_O_bonds": 0}, "structure_from_the_learned_potentials": {"cell_angstrom": [10.5, 10.5, 29.0], "elements": "O Si Si Si O O O Si O O O Si Si O Si O Si Si Si O Si O O Si O O O Si Si O O O O O Si O O Si O O Si O O O O Si O O Si O O O O Si O Si O O O Si Si O O Si O O O O O O O O O O O O O O O Hf O O O Hf O O O Hf O O Hf O Hf O O O O Hf O O O Hf O O Hf O O Hf Hf Hf O O O Hf O Hf O O O O O Hf Hf Hf Hf O O O Hf Hf O O Hf O O O Hf Hf Hf O Hf O O O O O Li Ta Li O Ta O O Li O Li O Ta O O Ta O O O", "tags": "00111100000110111001000110100110001110100111110011010100111110001101111012212111111212121221211121122221122121122121221212122111122212221121222111111111111111111111", "positions_angstrom": [[3.377, 3.662, 6.099], [4.443, 4.417, 7.083], [7.25, 6.684, 9.243], [4.064, 2.639, 11.583], [8.075, 7.582, 12.228], [2.918, 8.176, 11.723], [4.053, 10.207, 8.548], [3.452, 9.07, 7.545], [10.32, 10.194, 5.912], [0.429, 7.787, 7.196], [9.6, 4.135, 7.41], [0.291, 0.238, 15.214], [4.896, 0.113, 9.872], [0.727, 4.237, 5.455], [6.939, 6.297, 14.993], [4.228, 1.196, 10.872], [2.056, 6.914, 11.196], [1.226, 7.245, 8.544], [0.24, 4.218, 8.529], [10.446, 4.53, 14.396], [5.361, 7.169, 7.027], [0.87, 9.965, 8.367], [9.397, 2.346, 5.422], [8.578, 8.679, 11.104], [0.369, 1.31, 10.415], [4.699, 8.564, 6.64], [8.322, 2.032, 10.664], [9.644, 3.925, 5.823], [10.428, 0.563, 9.042], [10.029, 9.036, 11.571], [8.95, 10.411, 9.298], [4.219, 6.012, 6.96], [7.773, 5.666, 8.055], [6.551, 6.678, 6.035], [9.863, 3.067, 14.14], [5.002, 3.868, 11.001], [10.198, 3.786, 9.992], [0.819, 9.331, 6.867], [2.911, 1.349, 15.064], [2.749, 7.837, 8.382], [1.814, 3.294, 6.302], [8.31, 7.836, 9.684], [4.215, 2.615, 13.17], [4.155, 9.431, 16.121], [7.03, 5.657, 13.479], [4.428, 8.603, 12.087], [6.019, 4.172, 6.69], [0.948, 5.666, 8.64], [7.753, 0.587, 10.172], [6.338, 0.712, 9.403], [9.992, 1.498, 7.789], [1.23, 6.329, 12.451], [1.41, 1.772, 5.891], [3.698, 4.408, 10.131], [2.364, 9.515, 6.416], [7.235, 5.285, 6.545], [5.388, 7.346, 12.417], [2.704, 3.298, 10.876], [1.009, 7.546, 10.119], [9.849, 2.53, 10.954], [6.798, 6.578, 12.161], [4.112, 3.984, 8.607], [5.928, 7.349, 8.555], [10.37, 1.303, 6.208], [6.832, 5.943, 10.651], [10.015, 2.741, 12.532], [1.483, 3.366, 7.9], [7.574, 9.97, 11.324], [5.046, 9.29, 10.771], [3.286, 3.874, 16.886], [3.115, 5.878, 10.461], [8.346, 4.826, 5.429], [5.115, 3.673, 19.031], [3.456, 5.2, 21.761], [10.455, 10.449, 21.758], [8.317, 2.98, 14.698], [6.955, 7.727, 21.571], [5.354, 3.196, 15.698], [5.325, 1.329, 19.964], [3.626, 7.605, 19.433], [5.231, 6.528, 20.083], [1.626, 1.255, 19.98], [1.649, 6.408, 19.765], [10.456, 3.726, 23.146], [2.046, 8.769, 18.906], [8.704, 2.432, 23.518], [10.452, 1.483, 17.92], [1.705, 1.063, 22.04], [7.197, 1.384, 17.627], [5.205, 7.685, 23.526], [3.456, 3.725, 23.143], [0.049, 1.828, 14.973], [5.207, 1.062, 22.04], [7.162, 3.844, 17.426], [9.848, 7.096, 17.628], [10.246, 9.621, 19.035], [3.454, 2.474, 21.557], [8.998, 7.941, 15.967], [2.548, 4.506, 14.305], [1.709, 4.872, 23.577], [3.455, 10.447, 21.755], [8.705, 6.318, 22.058], [1.705, 2.432, 23.511], [7.802, 8.928, 18.02], [1.976, 5.079, 17.94], [8.706, 10.129, 23.574], [10.456, 5.202, 21.765], [6.764, 7.752, 19.388], [10.454, 8.982, 23.153], [8.793, 0.152, 18.107], [3.726, 6.188, 18.006], [5.206, 2.431, 23.512], [10.448, 2.478, 21.559], [8.588, 5.313, 18.033], [5.206, 4.871, 23.576], [0.079, 7.713, 19.404], [10.446, 7.729, 21.572], [8.703, 7.686, 23.533], [8.569, 1.22, 19.85], [6.954, 2.475, 21.558], [2.44, 7.731, 14.59], [8.705, 1.065, 22.043], [6.912, 2.616, 19.357], [5.208, 6.314, 22.054], [6.957, 3.724, 23.146], [1.937, 3.628, 19.388], [5.107, 8.853, 19.012], [10.467, 4.424, 18.034], [5.226, 4.894, 17.308], [3.456, 8.98, 23.15], [6.958, 5.2, 21.763], [1.707, 10.128, 23.571], [10.485, 2.851, 19.417], [5.204, 10.127, 23.572], [1.703, 7.686, 23.525], [8.707, 4.873, 23.578], [3.59, 2.356, 19.438], [1.579, 0.106, 18.294], [6.956, 8.98, 23.152], [8.589, 3.822, 19.565], [1.706, 6.315, 22.054], [6.956, 10.447, 21.758], [3.453, 7.725, 21.569], [8.746, 6.675, 19.847], [8.24, 5.904, 15.955], [6.56, 0.723, 15.112], [5.864, 9.458, 14.874], [1.269, 6.018, 14.466], [10.094, 7.575, 12.733], [4.265, 9.571, 13.392], [2.907, 9.517, 14.829], [1.422, 10.17, 16.293], [6.71, 6.247, 18.109], [4.784, 10.219, 17.728], [7.186, 7.932, 15.026], [0.778, 10.162, 12.066], [3.353, 0.988, 18.05], [6.998, 2.264, 15.852], [9.429, 10.067, 15.951], [10.234, 7.338, 14.601], [3.538, 3.024, 14.932], [5.536, 5.871, 15.618], [1.014, 10.118, 13.912], [1.424, 5.995, 16.308]]}, "structure_after_r2SCAN": {"cell_angstrom": [10.5, 10.5, 29.0], "elements": "O Si Si Si O O O Si O O O Si Si O Si O Si Si Si O Si O O Si O O O Si Si O O O O O Si O O Si O O Si O O O O Si O O Si O O O O Si O Si O O O Si Si O O Si O O O O O O O O O O O O O O O Hf O O O Hf O O O Hf O O Hf O Hf O O O O Hf O O O Hf O O Hf O O Hf Hf Hf O O O Hf O Hf O O O O O Hf Hf Hf Hf O O O Hf Hf O O Hf O O O Hf Hf Hf O Hf O O O O O Li Ta Li O Ta O O Li O Li O Ta O O Ta O O O", "tags": "00111100000110111001000110100110001110100111110011010100111110001101111012212111111212121221211121122221122121122121221212122111122212221121222111111111111111111111", "positions_angstrom": [[3.377, 3.662, 6.099], [4.443, 4.417, 7.083], [7.252, 6.675, 9.23], [4.157, 2.549, 11.563], [8.072, 7.495, 12.237], [2.95, 8.063, 11.707], [4.053, 10.207, 8.548], [3.452, 9.07, 7.545], [10.32, 10.194, 5.912], [0.429, 7.787, 7.196], [9.6, 4.135, 7.41], [0.372, -0.085, 15.131], [4.936, 0.031, 9.861], [0.727, 4.237, 5.455], [7.012, 5.942, 14.917], [4.273, 1.107, 10.857], [2.068, 6.811, 11.186], [1.226, 7.245, 8.544], [0.24, 4.218, 8.529], [10.526, 4.247, 14.475], [5.361, 7.169, 7.027], [0.87, 9.965, 8.367], [9.397, 2.346, 5.422], [8.581, 8.611, 11.139], [0.406, 1.288, 10.401], [4.699, 8.564, 6.64], [8.351, 1.983, 10.681], [9.644, 3.925, 5.823], [10.428, 0.563, 9.042], [10.034, 8.962, 11.594], [8.972, 10.385, 9.304], [4.219, 6.012, 6.96], [7.773, 5.666, 8.055], [6.551, 6.678, 6.035], [9.937, 2.803, 14.138], [5.059, 3.798, 10.972], [10.211, 3.762, 9.995], [0.819, 9.331, 6.867], [2.966, 1.058, 14.914], [2.749, 7.837, 8.382], [1.814, 3.294, 6.302], [8.302, 7.823, 9.694], [4.403, 2.448, 13.132], [4.241, 9.103, 16.036], [7.093, 5.432, 13.357], [4.478, 8.456, 12.024], [6.019, 4.172, 6.69], [0.948, 5.666, 8.64], [7.782, 0.536, 10.192], [6.376, 0.636, 9.408], [9.992, 1.498, 7.789], [1.265, 6.167, 12.426], [1.41, 1.772, 5.891], [3.729, 4.333, 10.142], [2.364, 9.515, 6.416], [7.235, 5.285, 6.545], [5.413, 7.183, 12.366], [2.772, 3.208, 10.906], [1.029, 7.505, 10.134], [9.88, 2.489, 10.947], [6.84, 6.443, 12.118], [4.112, 3.984, 8.607], [5.928, 7.349, 8.555], [10.37, 1.303, 6.208], [6.872, 5.862, 10.597], [10.096, 2.623, 12.52], [1.483, 3.366, 7.9], [7.604, 9.924, 11.35], [5.081, 9.177, 10.72], [3.393, 3.476, 16.81], [3.13, 5.796, 10.442], [8.346, 4.826, 5.429], [5.273, 3.222, 18.932], [3.62, 4.731, 21.648], [10.619, 9.98, 21.645], [8.383, 2.669, 14.634], [7.118, 7.259, 21.458], [5.448, 2.76, 15.677], [5.48, 0.878, 19.851], [3.793, 7.172, 19.326], [5.397, 6.083, 19.973], [1.786, 0.804, 19.872], [1.801, 5.963, 19.659], [10.62, 3.257, 23.034], [2.197, 8.319, 18.795], [8.868, 1.964, 23.405], [10.602, 1.051, 17.831], [1.869, 0.594, 21.928], [7.336, 0.939, 17.524], [5.368, 7.216, 23.413], [3.62, 3.256, 23.03], [0.112, 1.506, 14.896], [5.371, 0.593, 21.928], [7.322, 3.405, 17.335], [9.978, 6.64, 17.541], [10.398, 9.174, 18.915], [3.618, 2.005, 21.444], [9.028, 7.579, 15.976], [2.61, 4.202, 14.254], [1.873, 4.404, 23.464], [3.619, 9.978, 21.642], [8.869, 5.849, 21.945], [1.868, 1.963, 23.398], [7.983, 8.475, 17.884], [2.104, 4.675, 17.848], [8.87, 9.66, 23.462], [10.62, 4.733, 21.652], [6.928, 7.297, 19.289], [10.618, 8.513, 23.04], [8.952, -0.267, 18.002], [3.885, 5.75, 17.926], [5.369, 1.962, 23.4], [10.612, 2.009, 21.447], [8.749, 4.86, 17.926], [5.37, 4.403, 23.463], [0.233, 7.275, 19.295], [10.61, 7.26, 21.459], [8.866, 7.217, 23.42], [8.714, 0.759, 19.75], [7.118, 2.007, 21.445], [2.554, 7.426, 14.506], [8.869, 0.596, 21.93], [7.068, 2.164, 19.256], [5.371, 5.845, 21.941], [7.121, 3.256, 23.033], [2.089, 3.197, 19.294], [5.281, 8.403, 18.897], [10.621, 3.967, 17.906], [5.378, 4.472, 17.236], [3.619, 8.512, 23.037], [7.121, 4.732, 21.65], [1.87, 9.659, 23.459], [10.65, 2.414, 19.312], [5.368, 9.658, 23.46], [1.866, 7.217, 23.412], [8.871, 4.405, 23.466], [3.743, 1.923, 19.331], [1.742, -0.338, 18.2], [7.119, 8.511, 23.039], [8.752, 3.37, 19.466], [1.869, 5.846, 21.942], [7.12, 9.978, 21.645], [3.617, 7.256, 21.456], [8.9, 6.218, 19.751], [8.315, 5.536, 15.862], [6.702, 0.323, 14.976], [5.924, 9.102, 14.801], [1.343, 5.741, 14.439], [10.193, 7.505, 12.777], [4.353, 9.397, 13.344], [2.99, 9.212, 14.75], [1.525, 9.858, 16.194], [6.869, 5.801, 18.018], [4.949, 9.81, 17.644], [7.224, 7.574, 15.017], [0.862, 10.042, 11.992], [3.504, 0.557, 17.948], [7.1, 1.849, 15.761], [9.532, 9.717, 15.877], [10.321, 7.037, 14.618], [3.622, 2.724, 14.868], [5.63, 5.426, 15.525], [1.086, 9.793, 13.828], [1.604, 5.726, 16.273]]}, "run_times": ["melt and quench of 2 cells with the learned potential PET-MAD, 64 runs (164 atoms): 1,994 to 6,087 s each on 4 vCPUs (AMD EPYC, Intel Xeon).", "r²SCAN relaxation, 128 runs (164 atoms): 133 to 857 s each on 16 vCPUs (AMD EPYC, Intel Xeon).", "HSE06 single point, 4 runs (164 atoms): 592 to 781 s each on 16 vCPUs (AMD EPYC, Intel Xeon)."]}